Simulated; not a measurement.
{"formula": "CrSb2", "space_group": "Pnnm", "property": "the elastic constants, and the bulk, shear and Young's moduli, in HSE06", "method": {"name": "small strains in HSE06, starting from the crystal as relaxed in HSE06", "program": "dft", "run_in": "HSE06", "in_general": "The crystal is relaxed in HSE06, with D3 dispersion if its ground state is in HSE06+D3 or has layers, chains or molecules, and strained slightly along each independent direction, in its magnetic order. Each cell's atoms are relaxed on a coarse k-mesh, and r²SCAN's change of stress on a fine one corrects for that, except in magnetic, correlated or nearly gapless insulators. The moduli are Hill's means at 0 K. The DFT code relaxes the crystal and each strained cell's atoms, and gives the stresses. Our own scripts combine them and fit the constants."}, "caution": "Some of these results are doubtful; see the notes after them.", "structure": {"cell": {"a": 6.194, "b": 7.001, "c": 3.257}, "sites": [["Cr", "2a", 0, 0, 0], ["Sb", "4g", 0.1696, 0.3645, 0]], "relaxed_in": "HSE06", "starting_structure": "a measured one from the Crystallography Open Database"}, "values": {"bulk_modulus_in_HSE06_in_GPa": 65, "shear_modulus_in_HSE06_in_GPa": 42, "Young's_modulus_in_HSE06_in_GPa": 104}, "notes_on_the_results": {"notes": ["The DFT code strained the relaxed crystal in HSE06. Its largest moment is 3.45 μB. Its stresses are corrected for a coarse k-mesh by runs of r²SCAN. r²SCAN has next to no gap there, so a second coarse mesh checks that correction. HSE06 is poor for d metals. In a magnetic alloy or element, HSE06 has several states of the d orbitals, and one of lower symmetry may lie below this one. In our tests in HSE06 one did in four of eight such metals, by 0.04 to 0.21 eV per atom.", "Elastic constants in GPa (atoms relaxed under strains of about 2%, x along a and y in the plane of a and b, averaged over magnetic domains): C₁₁ = 117, C₁₂ = 32.5, C₁₃ = 43.2, C₂₂ = 139, C₂₃ = 25.2, C₃₃ = 130, C₄₄ = 26.2, C₅₅ = 41.2, C₆₆ = 58.4.", "A polycrystal, by Hill's mean: bulk modulus 65.3 GPa, shear modulus 42.4 GPa, Young's modulus 104 GPa, Poisson's ratio 0.23.", "With 24 k-points on the coarse mesh in place of 20, the bulk and shear moduli are 65.3 and 41.2 GPa, and single strains' stiffnesses move by up to 15%.", "Held at HSE06's lattice and not its own, and with its atoms relaxed, r²SCAN gives a bulk modulus of 64.6 GPa and a shear modulus of 44.4 GPa."], "on_the_method": {"caveats": ["The DFT code strained the relaxed crystal in HSE06. Its largest moment is 3.45 μB. Its stresses are corrected for a coarse k-mesh by runs of r²SCAN.", "With 24 k-points on the coarse mesh in place of 20, the bulk and shear moduli are 65.3 and 41.2 GPa, and single strains' stiffnesses move by up to 15%.", "r²SCAN has next to no gap there, so a second coarse mesh checks that correction. HSE06 is poor for d metals. In a magnetic alloy or element, HSE06 has several states of the d orbitals, and one of lower symmetry may lie below this one. In our tests in HSE06 one did in four of eight such metals, by 0.04 to 0.21 eV per atom."]}}, "run_times": {"this_calculation": ["r²SCAN relaxation in a fixed cell for the elastic constants, 9 runs (12 atoms, 504 k-points, spin-polarised): from 1.7 min to 8.1 min (both of those: 5 steps) on 16 vCPUs, summing to 45 min.", "HSE06 relaxation in a fixed cell for the elastic constants, 9 runs (12 atoms, 20 k-points, spin-polarised): from 7.1 min to 12 min (both of those: 3 steps) on 16 vCPUs, summing to 85 min.", "r²SCAN single point for the elastic constants, 17 runs (12 atoms, spin-polarised): from 11 s to 36 s (both of those: 20 k-points) on 4 vCPUs, summing to 5.9 min.", "r²SCAN single point for the elastic constants, 9 runs (12 atoms, 504 k-points, spin-polarised): 25 s to 2.0 min each on 16 vCPUs, summing to 10 min.", "HSE06 single point for the elastic constants, 8 runs (12 atoms, 24 k-points, spin-polarised): 1.9 to 5.2 min each on 16 vCPUs, summing to 29 min.", "Together these used 45 vCPU-hours."]}}